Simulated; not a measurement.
{"formula": "SiO2", "space_group": "Cmcm", "property": "orbital make-up of the electronic states", "method": {"name": "r²SCAN, with Löwdin's projections of the states", "program": "our DFT code", "known_error": "In our tests on 61 crystals, our DFT code and VASP agreed within 0.05 eV on a centre and 1 point on a share nine times in ten, but another choice of orbitals often changes a share by 10 to 60% of itself, and typically moves a centre by 0.1 eV, or by 0.3 for an early metal's d and 0.7 for a metal's p."}, "notes": ["Our DFT code projects the states on free atoms' orbitals, made orthogonal by Löwdin's method, and our own script averages over energy, so counts and shares are approximate.", "A shell's centre is the mean energy of the middle 80% of its filled states, over all its element's atoms, and its marks are the means around their 10% and 90% points. Its count includes its share of the bonds, so a formally empty shell has one too.", "What a shell has below the lowest energy that is counted, as in the 2s bands of N, O and F, is left out, so its count can be short.", "Energies are from the valence-band top, and states are counted down to −12 eV. A shell may have gaps between its marks, so its centre is a mean and needn't be a level. Weight in a distant band can pull a mark far out, and the centre too.", "The shares of the highest filled and the lowest empty state are means over any states that are degenerate with them. Those within 0.3 eV can differ, since a flatter band nearby can outweigh that state.", "The remaining notes are on the crystal's structure and ground state.", "A crystal with this formula and space group has been made, but this one began from another, predicted structure, and needn't have the same arrangement of atoms.", "The gap in r²SCAN is typically 20 to 30% too narrow, by our tests."], "caution": "Some of these results are doubtful; see the notes after them.", "values": {"filled_shells": {"Si 3p": {"electrons_per_atom": 0.9, "centre_eV": -4.79, "lower_mark_eV": -7.1, "upper_mark_eV": -1.9}, "O 2p": {"electrons_per_atom": 5.2, "centre_eV": -2.88, "lower_mark_eV": -7.1, "upper_mark_eV": -0.5}}, "shares_within_0.3_eV_of_the_valence_band_top_percent": {"O 2p": 99, "the rest": 1}, "shares_within_0.3_eV_of_the_conduction_band_bottom_percent": {"Si 3p": 7, "O 2p": 2, "the rest": 91}, "shares_of_the_highest_filled_state_percent": {"O 2p": 100}, "shares_of_the_lowest_empty_state_percent": {"O 2p": 1, "the rest": 99}}, "structure": {"cell": {"a": 7.504, "b": 16.2, "c": 5.232}, "sites": [["Si", "4c", 0, 0.0569, 0.25], ["Si", "8g", 0.2065, 0.6962, 0.25], ["O", "4a", 0, 0, 0], ["O", "4c", 0, 0.6697, 0.25], ["O", "8d", 0.25, 0.25, 0], ["O", "8g", 0.1763, 0.1134, 0.25]], "relaxed_in": "r²SCAN", "starting_structure": "a calculated one from the Alexandria database"}, "ground_state": {"method": "r²SCAN", "program": "our DFT code", "energy_above_hull_meV_per_atom": 22, "magnetic_order": "none"}, "notes_on_the_results": {"notes": ["The rest of the states lies in shells that aren't named, such as most elements' outer s, or in no orbital, as between the atoms. At the conduction-band bottom it is so large that the named shells are a poor description.", "The remaining notes are on the crystal's structure and ground state.", "The crystal lies 22 meV per atom above another structure of this formula, a measured one (COD 9005017) in space group P3_221."]}, "run_times": {"this_property": ["Our DFT code, r²SCAN single point with density of states (18 atoms, 80 k-points, 704-point k-mesh for the density of states): 16 s on 16 vCPUs (AMD EPYC)."]}}